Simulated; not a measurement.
{"formula": "Pd2Au2Sn", "space_group": "Imma", "property": "relaxed structure and formation energy", "method": {"name": "r²SCAN", "program": "dft", "known_error": "On alloys and other crystals with few anions or none in our tests, it missed measured formation enthalpies by 0.05 eV per atom and volumes by 1.5% on average. Its competing phases and elements may have used any of our builds. Put on one zero, their energies agreed within 0.13 meV per atom in nine of ten, but about one magnetic run in fifty ended in another state."}, "notes": ["A learned potential took the relaxation's first steps, and DFT finished it. No distortion of lower symmetry was looked for, except any that an order of spins or orbitals brings, so the crystal may be unstable against one.", "The values with spin–orbit coupling rest on a further run, with no atom moved. All the others leave it out.", "The hull is built from a list of measured and predicted phases of these elements, in the same method. Most of those were relaxed by a learned potential and then loosely by DFT, which in a few left the potential's cell as it was.", "In our tests the cohesive energies of 22 transition metals missed by 0.4 eV per atom on average, and a compound carries its elements' errors in proportion.", "The states at the Fermi level are averaged over about 0.1 eV.", "A label such as Au1 counts that element's sites, in the structure's order.", "The formation energy is relative to fcc Pd (ferromagnetic in r²SCAN, unlike the real metal; the moments lower that metal by about 10 meV per Pd atom), fcc Au and grey Sn.", "Our list of phases has no other structure of this formula, so none was compared.", "r²SCAN puts grey tin, the reference for Sn, about 0.1 eV per atom too far below white tin, the metal (against the real difference in Mehl et al., arXiv:2010.07168). So a metal's formation energy can be about 0.1 eV too high for each Sn atom, as our fit to measured intermetallics also finds, with a wide scatter. That changes its energy above the hull only where elemental Sn is a competing phase."], "values": {"formation_energy_eV_per_atom": -0.25, "energy_above_hull_meV_per_atom": 66, "cohesive_energy_eV_per_atom": 3.91, "band_gap_eV": 0.0, "states_at_fermi_level_per_eV_per_atom": 0.42, "unenhanced_sommerfeld_coefficient_mJ_per_K2_per_mol_of_atoms": 0.98, "density_g_per_cm3": 13.67, "volume_Å3_per_atom": 17.62, "magnetic_order": "none", "formation_energy_with_spin_orbit_eV_per_atom": -0.249, "band_gap_with_spin_orbit_eV": 0.0, "states_at_fermi_level_with_spin_orbit_per_eV_per_atom": 0.42, "dimensions_of_bonding": 3, "is_polar": false, "nearest_neighbours_Å": {"Pd–Sn": 2.8, "Au–Au": 2.83, "Pd–Au": 2.83}, "neighbours": {"Pd": "3 Sn (2 at 2.80 and 1 at 2.84 Å), 5 Au at 2.83 to 2.91 Å and 4 Pd (2 at 2.86, 1 at 2.87 and 1 at 2.92 Å) [anticuboctahedron]", "Au1": "4 Au (2 at 2.83 and 2 at 2.89 Å), 4 Pd (2 at 2.86 and 2 at 2.87 Å) and 2 Sn at 2.88 Å", "Au2": "6 Pd (4 at 2.83 and 2 at 2.91 Å), 2 Au at 2.83 Å and 3 Sn (2 at 2.89 and 1 at 3.42 Å)", "Sn": "6 Pd (4 at 2.80 and 2 at 2.84 Å) and 5 Au (2 at 2.88, 2 at 2.89 and 1 at 3.42 Å)"}, "shortest_distances_of_other_pairs_Å": {"Sn–Sn": 3.91}, "lowest_mixture_of_other_formulas": [{"formula": "Pd2Sn", "space_group": "Pnma", "share_of_atoms": 0.6, "formation_energy_eV_per_atom": -0.528, "structure_is_from": "the Materials Project"}, {"formula": "Au", "share_of_atoms": 0.4}], "energy_above_that_mixture_meV_per_atom": 66}, "structure": {"cell": {"a": 4.572, "b": 5.783, "c": 13.331}, "sites": [["Pd", "8h", 0, 0.0021, 0.1856], ["Au", "4e", 0, 0.25, -0.0003], ["Au", "4e", 0, 0.25, 0.6255], ["Sn", "4e", 0, 0.25, 0.3692]], "relaxed_in": "r²SCAN", "before_relaxation": {"source": "a calculated one from the Alexandria database", "space_group": "Imma", "cell": {"a": 4.645, "b": 5.824, "c": 13.382}, "sites": [["Pd", "8h", 0, 0.0005, 0.1863], ["Au", "4e", 0, 0.25, 0.0001], ["Au", "4e", 0, 0.25, 0.6236], ["Sn", "4e", 0, 0.25, 0.3699]]}}, "notes_on_the_results": {"notes": ["No lower state came from starting with parallel spins."]}, "run_times": {"relaxation_and_ground_state": ["The learned potential PET-MAD, first guess at the structure, which DFT may not use (10 atoms): 12 s on 4 vCPUs (AMD EPYC).", "r²SCAN single point, 5 runs (10 atoms): from 10 s (200 k-points, light settings) to 25 s (540 k-points) on 4 vCPUs (AMD EPYC), summing to 80 s.", "r²SCAN relaxation, 2 runs (10 atoms): 12 s (240 k-points, 6 steps) and 17 s (540 k-points, 5 steps) on 16 vCPUs (AMD EPYC).", "r²SCAN single point with band energies (10 atoms, 240 k-points, bands at 220 k-points): 14 s on 16 vCPUs (AMD EPYC).", "r²SCAN single point with density of states (10 atoms, 135 k-points, 1,080-point k-mesh for the density of states): 14 s on 16 vCPUs (Intel Xeon).", "r²SCAN+SOC single point with density of states (10 atoms, 135 k-points, 1,080-point k-mesh for the density of states): 42 s on 16 vCPUs (AMD EPYC).", "Together these used 33 vCPU-minutes."]}}